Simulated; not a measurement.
{"film": "amorphous In–Ga–Zn oxide (In:Ga:Zn = 3:2:1)", "defect": "an oxygen vacancy", "method": "Plane-wave PAW DFT in VASP 6.6.1, with the potentials In_d, Ga_d_GW, Zn, O and H, at 450 eV, in a periodic amorphous cell of about 72 metal atoms, made self-consistent at the one k-point (¼, ¼, ¼). Each run begins with a rough one in PBEsol, which in a charged cell gives a BRMIX warning, as it starts from neutral atoms. Every run is a single point at a structure that r²SCAN relaxed in our DFT code, in a cell that a learned potential had quenched. A defect's structure is a minimum from a search about one site. It needn't be the lowest there, nor its charge the stable one. The cell has one defect for about 100 O, and a uniform background cancels any charge. Its O are matched to the perfect film's by the least movement, which also names any vacant site, and a distance from the defect is from the nearest of that site and its H. r²SCAN and LAK are meta-GGAs, and HSE06 is a screened hybrid. A shift is a core electron's binding energy, as XPS sees it, less its element's mean in the perfect cell. An initial-state shift has no hole, and is that of the depth of r²SCAN's 1s level, for the metals too. A shift with the hole comes from the cost in total energy of taking an electron from one atom's O 1s, In 3d, Ga 2p or Zn 2p shell and out of the cell, while the valence electrons relax, without spin, and the atoms and the other core electrons are held. That cost less the 1s level's depth is set against its mean over eight O, or two atoms of that metal, drawn at random from the perfect cell, and the difference is added to the initial-state shift. A defect's cell is aligned with the perfect one on the levels of the half of the atoms that lie furthest from the defect. The atoms described are any hydroxyl's O, the nearest metal to any H on metal and, where electrons are trapped, the nearby metal or pair of metals whose spheres gain most s electrons in r²SCAN. Beside an H, those must also match the metals that hold the electrons in our DFT code. If that leaves no O or no metal, the most changed one is added, which is that within 4 Å whose 1s level the defect moves most, up or down. In, Ga and Zn count as bonded to O within 2.65, 2.35 and 2.5 Å, and to H within 2.45, 2.2 and 2.25, and H to O within 1.3.", "film's_making": "The film is modelled by 8 cubic, periodic and stoichiometric cells of 174 atoms, with no surface and no hydrogen of their own. A learned potential cooled each from a melt, at 10 K/ps from 1,900 to 700 K, at no pressure. r²SCAN relaxed the cells to zero pressure, though a cube keeps a shear stress of about 1 GPa, and aged them: it put a vacancy (neutral, and +2) or a proton at each O, or a hydride beside each metal atom, relaxed, undid that and relaxed again, and kept any form that was over 0.04 eV lower with no O–O or metal–metal bond. A wider search can still find lower ones. A sputtered or ALD film isn't made so, and its structure may differ.", "known_errors": "An initial-state shift can have the wrong sign beside a defect: in our first 450 or so defects, r²SCAN's hole added 0.4 to 1.0 eV at a hydroxyl, and took 0.3 to 1.0 eV from a metal with trapped electrons, 0.2 ± 0.1 from a hydride's metal and 0.1 ± 0.2 from an O beside a vacancy. Beside a charged defect that was alone, with no free carriers, the shifts would be roughly 0.2 eV higher for each positive charge and lower for each negative one, which can be 100% of them, and that isn't added. The few drawn atoms leave the zero of the shifts with a hole unsure by about 0.04 eV, or 8% of a shift of 0.5 eV. In five defects' cells, a cutoff of 600 eV or four k-points moved r²SCAN's shifts by at most 0.01 eV, or 2% of their mean size. Between gases, such shifts were within about 5% of those of PySCF with all electrons, though each metal had only two or three gases. No larger cell was tried, and no second code has repeated a film.", "lab_check": "Against hydroxyls' measured O 1s shifts in eight crystalline hydroxides and oxyhydroxides, r²SCAN's were 14% (0.16 eV) off on average, mostly too small, which passes our bar of 25%. LAK's and HSE06's were 12% off. In amorphous InGaZnO₄, ZnGa₂O₄ and ZnAl₂O₄, seven separations of O 1s from a metal's line, less the same in that metal's own oxide, were 92% (0.23 eV) off in r²SCAN, which misses that bar, though the sources themselves scatter by 0.1 to 0.3 eV. The shifts of metal–metal bonds in GaSe and InSe had the right sign and were 33% too small, but are too few for a test. No shift at a vacancy or a hydride was checked.", "series": "XPS shifts: oxygen vacancies in amorphous In–Ga–Zn oxide (In:Ga:Zn = 3:2:1)", "cell": {"name": "cell 2, site 170", "atoms_with_no_defect": "In36 Ga24 Zn12 O102", "side_Å": 13.08, "film's_density_g/cm³": 6.15}, "charge": "0", "metals_about_the_vacant_site_in_the_perfect_film": "In2Ga", "atoms_within_4_Å_of_the_defect_or_described_below,_by_their_numbers_in_this_cell,_xyz_in_Å": "the vacant site: 0.00 0.00 0.00; In 28: 1.47 0.81 0.50; In 25: -1.87 0.60 1.10; O 81: -1.96 -1.38 0.46; Ga 54: 0.25 -1.68 -1.98; O 97: -1.22 2.40 0.18; O 160: 1.70 -0.61 -2.21; O 146: 0.28 -2.86 -0.56; Ga 51: -0.85 -2.76 0.92; O 164: -0.81 0.34 3.01; O 130: 3.11 -0.81 0.08; O 85: -1.41 -1.32 -2.63; O 77: 2.07 -0.11 2.56; Ga 39: -1.91 2.23 -1.54; O 76: -3.02 0.74 -1.16; O 105: -0.39 2.07 -2.61; Ga 49: 0.57 -0.96 3.22; O 168: 1.53 2.86 1.41; O 144: 0.26 -2.62 2.44; O 80: 3.08 1.89 -0.54; In 11: -3.17 -1.38 -1.49; In 34: 1.09 0.90 -3.51", "about_this_form": ["In r²SCAN this form's highest filled level lies over the conduction edge or within 0.3 eV of it, so in a larger cell the band may take its electrons."], "atoms": [{"line": "O 1s of atom 168", "is": "the most changed O within 4 Å", "neighbours_(and_how_many_O_each_metal_has)": "In at 2.04 Å (5 O), In at 2.07 Å (4 O), In at 2.25 Å (4 O)", "from_the_defect_Å": 3.54, "in_the_perfect_film": "In at 2.07 Å (5 O), In at 2.10 Å (4 O), In at 2.13 Å (5 O)", "moved_from_there_Å": 0.06, "initial-state_shift_in_r²SCAN_eV": -0.24, "of_which_the_change_from_the_perfect_film_eV": -0.36, "shift_with_the_hole_eV": {"r²SCAN": -0.52, "LAK": -0.55, "HSE06": -0.55}}, {"line": "In 3d of atom 28", "is": "a metal with a share of the trapped electrons", "neighbours": "O at 2.21, 2.25, 2.33 and 2.35 Å; nearest metal Ga at 3.17 Å", "from_the_defect_Å": 1.75, "in_the_perfect_film": "O at 2.04, 2.12, 2.13, 2.17 and 2.23 Å; nearest metal Ga at 3.01 Å", "moved_from_there_Å": 0.3, "s_electrons_gained_in_r²SCAN": 0.21, "initial-state_shift_in_r²SCAN_eV": -0.01, "of_which_the_change_from_the_perfect_film_eV": -0.09, "shift_with_the_hole_eV": {"r²SCAN": -1.03, "LAK": -1.03, "HSE06": -1.2}}], "other_atoms_within_4_Å": {"columns": "the atom (and its neighbours), its distance from the defect in Å, its initial-state shift in r²SCAN, and the change in that from the perfect film, in eV", "rows": ["In 25 (5 O, was 6 O) 2.25 0.40 0.40", "O 81 (In2Ga) 2.44 -0.20 0.27", "Ga 54 (4 O) 2.61 0.28 0.38", "O 97 (In2Ga) 2.70 0.33 0.23", "O 160 (InGa2) 2.86 0.55 0.34", "O 146 (Ga3) 2.93 0.36 0.16", "Ga 51 (4 O) 3.03 0.02 0.05", "O 164 (InGa2) 3.13 0.81 0.05", "O 130 (In2Ga2) 3.22 -0.36 -0.17", "O 85 (In2Ga) 3.26 -0.27 0.16", "O 77 (In3Ga) 3.29 0.02 -0.29", "Ga 39 (4 O) 3.31 0.29 0.02", "O 76 (In3Ga) 3.32 0.08 -0.07", "O 105 (In2Ga) 3.35 0.19 -0.01", "Ga 49 (4 O) 3.41 0.67 -0.10", "O 144 (InGa2) 3.59 0.90 -0.03", "O 80 (InGa2) 3.66 -0.27 -0.34", "In 11 (6 O) 3.77 -0.18 0.02", "In 34 (5 O) 3.79 0.12 0.09"]}, "initial-state_shifts_in_r²SCAN_of_the_cell's_101_O": {"mean_change_from_the_perfect_film_of_the_13_within_4_Å_eV": 0.0, "greatest_eV": {"here": 0.99, "at_the_same_sites_in_the_perfect_film": 0.97}, "number_over_+0.8_eV": {"here": 3, "at_the_same_sites_in_the_perfect_film": 3}}, "mean_seconds_for_one_hole_on_16_vCPUs,_with_the_last_two_starting_from_r²SCAN's_orbitals": {"the start in PBEsol": 229, "r²SCAN": 368, "LAK": 502, "HSE06": 2514}, "run_times": ["r²SCAN ground state, with core levels and field gradients, in VASP, 2 runs (173 to 174 atoms): 671 to 818 s each on 16 vCPUs (AMD EPYC, Intel Xeon).", "single points with a core hole in r²SCAN, then LAK, then HSE06, in VASP, 2 runs (173 atoms): 3,437 to 3,792 s each on 16 vCPUs (AMD EPYC, Intel Xeon).", "LAK ground state, with core levels and field gradients, in VASP (173 atoms): 508 s on 16 vCPUs (AMD EPYC).", "HSE06 ground state, with core levels and field gradients, in VASP (173 atoms): 3,265 s on 16 vCPUs (AMD EPYC)."]}